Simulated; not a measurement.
{"formula": "CoSe2", "space_group": "Pbca", "property": "the elastic constants, and the bulk, shear and Young's moduli, in HSE06+D3", "method": {"name": "small strains in HSE06, starting from the crystal as relaxed in HSE06+D3", "program": "dft", "run_in": "HSE06+D3", "as_run": ["There are no reliable elastic constants in HSE06+D3. The different strains' stresses disagree too much to give reliable elastic constants."], "in_general": "The crystal is relaxed in HSE06, with D3 dispersion if its ground state is in HSE06+D3 or has layers, chains or molecules, and strained slightly along each independent direction, in its magnetic order. Each cell's atoms are relaxed on a coarse k-mesh, and r²SCAN's change of stress on a fine one corrects for that, except in magnetic, correlated or nearly gapless insulators. The moduli are Hill's means at 0 K. The DFT code relaxes the crystal and each strained cell's atoms, and gives the stresses. Our own scripts combine them and fit the constants.", "caveats": ["Those differ slightly, which adds to the error of any difference between the runs, and can by itself fail a check."]}, "caution": "Some of these results are doubtful; see the notes after them.", "structure": {"cell": {"a": 5.702, "b": 5.724, "c": 6.353}, "sites": [["Co", "4a", 0, 0, 0], ["Se", "8c", 0.1197, 0.1219, 0.3962]], "relaxed_in": "HSE06+D3", "starting_structure": "a measured one from the Crystallography Open Database"}, "values": {"bulk_modulus_in_HSE06+D3_in_GPa": null, "shear_modulus_in_HSE06+D3_in_GPa": null, "Young's_modulus_in_HSE06+D3_in_GPa": null}, "notes_on_the_results": {"notes": ["There are no reliable elastic constants in HSE06+D3. The different strains' stresses disagree too much to give reliable elastic constants.", "A linear fit to the stresses all the same gives, in GPa, C₁₁ = 292, C₁₂ = 110, C₁₃ = 142, C₂₂ = 320, C₂₃ = 127, C₃₃ = 92.0, C₄₄ = 58.1, C₅₅ = 60.2, C₆₆ = 75.4 (atoms relaxed under strains of about 2%, x along a and y in the plane of a and b). Hill's mean of those gives a bulk modulus of 93.6 GPa and a shear modulus of 33.5 GPa. These numbers may be far off, and don't count as results."], "on_the_method": {"caveats": ["D3's coefficients change steeply with this crystal's size, which may have given it a false cell, energy, modulus or magnetic order."]}}, "run_times": {"this_calculation": ["r²SCAN+rVV10 relaxation in a fixed cell for the elastic constants, 7 runs (12 atoms, 900 k-points, spin-polarised): from 4.8 min to 15 min (both of those: 4 steps) on 16 vCPUs, summing to 65 min.", "HSE06+D3 relaxation in a fixed cell for the elastic constants, 7 runs (12 atoms, 3×3×3 k-mesh, spin-polarised): from 6.2 min (3 steps) to 40 min (6 steps) on 16 vCPUs, summing to 1.9 h.", "r²SCAN+rVV10 single point for the elastic constants, 13 runs (12 atoms, spin-polarised): from 11 s (3×3×3 k-mesh) to 20 s (36 k-points) on 4 vCPUs (AMD EPYC), summing to 3.4 min.", "r²SCAN+rVV10 single point for the elastic constants, 7 runs (12 atoms, 900 k-points, spin-polarised): 79 s to 5.2 min each on 16 vCPUs, summing to 23 min.", "HSE06+D3 single point for the elastic constants, 6 runs (12 atoms, 36 k-points, spin-polarised): 2.1 to 2.8 min each on 16 vCPUs (AMD EPYC), summing to 14 min.", "Together these used 57 vCPU-hours."]}}